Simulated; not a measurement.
{"step": "Pt(CH3)* + H* → Pt* + CH4*", "face": "PtSi(011)", "about": "Part of a network of reactions for the thermal atomic layer deposition of PtSi on itself. The slab was cut from the crystal at rev-vdW-DF2's lattice (a = 5.657, b = 3.626, c = 5.967 Å), and is 8.2 Å thick, with its lowest 50% of atoms held and Si outermost. In rev-vdW-DF2 it had the lowest surface energy of 37 endings of 9 low-index faces that aren't polar, each in its smallest cell, at chemical potentials midway between those of the film's equilibria with its two neighbouring solids. In rev-vdW-DF2's tests of this slab with Cl, CO and an adatom, a finer k-mesh than the energies' moved an energy of adsorption by up to 0.02 eV (1.4%), and more held layers by 0.11 eV (9.7%), where the percentages are of those energies' mean size.", "method": "Plane-wave PAW DFT in our DFT code. rev-vdW-DF2 made the structures and vibrations, from starts that learned potentials proposed, and r²SCAN+rVV10, optB88-vdW and RPBE are single points on those structures. optB88-vdW is close kin to rev-vdW-DF2, so their agreement shows little, and RPBE has no dispersion, so it binds large fragments too weakly. A star marks what is adsorbed. Each fragment is alone in its cell on a clean face, where a film that grows is crowded and rough. Energies are electronic, with no zero-point energy unless they say so. The slab is Pt48Si48, with its lowest 48 atoms held, in a cell of 1.58 nm² by 25 Å, with a dipole correction. Its k-mesh is 2×2 shifted for structures and 2×2 shifted for energies, which are extrapolated from a Gaussian smearing of 0.2 eV. Each energy had a search for lower electronic states. rev-vdW-DF2's also tested for a magnet, and the other methods have spin only where it found one. Wavenumbers are with the slab held still, so by the reduced mass the stretch of a bond to one of its atoms is too low, by up to about half where that atom is much the lighter. Reactants and products are each at their lowest found, and apart, from runs that aren't among those timed here. Atoms count as bonded within 1.22 times the sum of their covalent radii plus 0.1 Å, and hollows of different stacking aren't told apart.", "search": "The learned potential PET-MAD began 18 scans and 40 guesses with the bonds half made, and refined the lowest, which it also tried at 24 other places. Another learned potential climbed from 32 copies of the lowest tops. DFT tried 3 of the lowest paths, and a lower one may exist. Moves between sites and conformers are taken to be faster than the step. One calculator jumped between all these structures, which is the likely cause of any warning on its trajectory's energy.", "known_errors": ["Against 15 barriers of small molecules on Ru, Rh, Ir and NiAl, derived from measurements (three are those of functionals that match molecular beams, one of them RPBE), the mean absolute error was 0.41 eV (46% of the mean size) in rev-vdW-DF2, 0.50 (55%) in r²SCAN+rVV10, 0.35 (39%) in optB88-vdW and 0.16 (18%) in RPBE. On average rev-vdW-DF2 put the 7 from the gas 0.56 eV (77%) too low, the 5 splittings on the surface 0.29 eV (31%) too low and the 3 recombinations 0.28 eV (22%) too high. In rev-vdW-DF2, 29 differences between them of over 0.2 eV (0.87 on average) were 58% off, and 86% had the right sign. So rev-vdW-DF2 missed our pass mark (0.2 eV and 25%, with differences under 50% off and 85% right in sign). RPBE met it. Trends between faces are barely tested. No measured case had a halogen, a precursor or a large ligand, or was on Mo or a silicide.", "In all 26 whole reactions that were checked against tabulated enthalpies (of metal halides, carbonyls and RuO₄), all four methods put the way from the gaseous precursor to the film too far uphill, by a mean 1.6 to 1.9 eV a molecule (47% to 57% of the mean size). Their spread doesn't show this error, and how it's shared among the steps is unknown.", "A random 162 steps were searched again on PET-MAD alone, about three times as hard and from another seed. In rev-vdW-DF2 its top was over 0.1 eV lower (about 14% of a typical barrier) in 24, and that much higher in 11. Only 10 of the lower ones were converged saddles that lead to the products, and those were at most 0.5 eV lower.", "As a test of the program alone, VASP made r²SCAN+rVV10 single points on the same structures for 1099 steps of smaller fragments without spin. Its barriers differed from our DFT code's by a mean 0.004 eV (0.6% of their mean size), and by at most 0.03."], "outcome": "The top is a saddle that was converged on DFT's forces, with a negative curvature along its mode. DFT relaxations from its two sides gave the structures before and after it. Those could stop at 0.05 eV/Å, so either may be a shelf and no true minimum. It's the highest point of a path of several stages, not all of which DFT followed.", "top_above_the_reactants_eV": {"rev-vdW-DF2": 0.85, "r²SCAN+rVV10": 0.94, "optB88-vdW": 0.91, "RPBE": 0.9, "range": "0.09 eV, 10% of their mean size (0.09 eV without RPBE)"}, "reaction_energy_eV": {"rev-vdW-DF2": 0.54, "r²SCAN+rVV10": 0.78, "optB88-vdW": 0.5, "RPBE": 0.73, "range": "0.28 eV, 44% of their mean size (0.28 eV without RPBE)", "signs": "agree"}, "rates": {"about": "By transition-state theory, at kT/h over the highest in free energy of the top and the two sides, with no tunnelling, diffusion or count of equivalent paths. Where two fragments meet, a constant is per site, and is to be multiplied by both coverages. The adsorbate's atoms vibrate harmonically on a rigid slab, with imaginary modes and those under 50 cm⁻¹ raised to that, which understates the entropy of what is loosely bound.", "°C": [200, 300, 400], "forward": {"rev-vdW-DF2_zero_point_change_to_the_top_eV": -0.03, "rev-vdW-DF2_prefactor_over_the_top_at_300_°C_per_s": "2.6e+13", "log10_rate_constant_per_s": {"rev-vdW-DF2": [4.6, 6.2, 7.3], "r²SCAN+rVV10": [3.7, 5.4, 6.7], "optB88-vdW": [3.9, 5.6, 6.8], "RPBE": [4.1, 5.8, 7.0], "range": [0.9, 0.8, 0.6], "range_without_RPBE": [0.9, 0.8, 0.6]}}, "backward": {"rev-vdW-DF2_zero_point_change_to_the_top_eV": -0.1, "rev-vdW-DF2_prefactor_over_the_top_at_300_°C_per_s": "4.1e+11", "log10_rate_constant_per_s": {"rev-vdW-DF2": [9.3, 9.7, 10.0], "r²SCAN+rVV10": [10.9, 11.1, 11.1], "optB88-vdW": [8.2, 8.8, 9.2], "RPBE": [10.9, 11.0, 11.1], "range": [2.7, 2.3, 1.9], "range_without_RPBE": [2.7, 2.3, 1.9]}}}, "in_rev-vdW-DF2": {"apart": {"Pt(CH3)*": "Pt to 2 Pt and 2 Si", "H*": "H to 1 Si", "Pt*": "Pt to 4 Pt and 2 Si", "CH4*": "no bond to the slab"}, "along_the_path": {"before": {"eV_against_the_top_on_the_structures_mesh": -0.5, "parting_Pt1–C2_Å": 2.08, "forming_C2–H6_Å": 2.5, "bonded": "Pt to 2 Pt and 2 Si"}, "top": {"eV_against_the_top_on_the_structures_mesh": 0.0, "parting_Pt1–C2_Å": 2.18, "forming_C2–H6_Å": 1.55, "bonded": "Pt to 2 Pt and 2 Si"}, "after": {"eV_against_the_top_on_the_structures_mesh": -0.36, "parting_Pt1–C2_Å": 2.52, "forming_C2–H6_Å": 1.14, "bonded": "Pt to 2 Pt and 2 Si"}}, "at_the_top": {"bonds_to_the_slab_Å": {"Pt1–Si(s)": [2.31, 2.34], "Pt1–Pt(s)": [2.79, 2.97]}, "own_bonds_Å": {"Pt1–C2": 2.18, "C2–H3": 1.09, "C2–H4": 1.1, "C2–H5": 1.09, "Pt1–H6": 1.6}, "bader_charge_e": -0.5, "bader_charges_e": {"Pt1": -0.59, "C2": -0.13, "H3": 0.04, "H4": 0.06, "H5": 0.04, "H6": 0.07}, "work_function_eV": {"clean": 5.07, "with_it": 4.63}, "d_band_centre_of_the_bonded_atoms_when_clean_eV": -3.4, "largest_move_of_a_slab_atom_Å": 0.09, "wavenumbers_cm-1": "753i 57i 40 55 76 121 126 300 460 841 884 1201 1395 1412 2113 2953 3043 3077", "structure_Å": "Pt1 0.00 0.00 1.37; C2 -0.34 0.14 3.52; H3 -0.74 -0.76 4.00; H4 -1.13 0.88 3.37; H5 0.47 0.57 4.12; H6 0.67 -0.68 2.66; Pt(s) -0.79 0.81 -1.17; Pt(s) 1.25 -1.23 -1.02; Si(s) -1.06 -1.55 0.02; Si(s) 1.50 1.16 0.01"}}, "run_times": ["a search for a fragment's poses with the learned potential PET-MAD (101 atoms): 176 s on 16 vCPUs (AMD EPYC).", "a search for a step's saddles with the learned potential PET-MAD (102 atoms): 1,984 s on 16 vCPUs (Intel Xeon).", "rev-vdW-DF2 search for a saddle and its ends in our DFT code, with the learned potential PET-MAD choosing the steps (102 atoms): 1,962 s on 16 vCPUs (AMD EPYC).", "rev-vdW-DF2 relaxation of a slab in our DFT code (96 atoms): 43 s on 16 vCPUs (AMD EPYC).", "rev-vdW-DF2 single point on a slab in our DFT code, with a search for lower electronic states, 3 runs (96 to 102 atoms): 25 to 735 s each on 16 vCPUs (AMD EPYC).", "r²SCAN+rVV10 single point on a slab in our DFT code, with a search for lower electronic states, 2 runs (96 to 102 atoms): 137 to 417 s each on 16 vCPUs (AMD EPYC, Intel Xeon).", "optB88-vdW single point on a slab in our DFT code, with a search for lower electronic states, 2 runs (96 to 102 atoms): 42 to 75 s each on 16 vCPUs (AMD EPYC).", "RPBE single point on a slab in our DFT code, with a search for lower electronic states, 2 runs (96 to 102 atoms): 25 to 44 s each on 16 vCPUs (AMD EPYC, Intel Xeon).", "searches for saddles and their ends with a learned potential, and not DFT (102 atoms): 7 s on one shared H100.", "rev-vdW-DF2 force constants of an adsorbate by finite differences in our DFT code (102 atoms): 725 s on 16 vCPUs (AMD EPYC)."]}